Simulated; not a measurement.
{"fragment": "HCOO", "formula": "CHO2", "covered_by": "Cl*, 10 in the cell, or 8.9 a nm²", "face": "Mo(110)", "about": "Part of a network of reactions for the thermal atomic layer deposition of Mo on itself. The slab was cut from the crystal at rev-vdW-DF2's lattice (a = 3.149 Å), and is 6.7 Å thick, with its lowest 50% of atoms held. In rev-vdW-DF2's tests of this slab with Cl, CO and an adatom, a finer k-mesh than the energies' moved an energy of adsorption by up to 0.03 eV (1.5%), a wider cell (where the site was the same) by 0.02 eV (0.8%), and more held layers by 0.02 eV (0.9%), where the percentages are of those energies' mean size. ", "method": "Plane-wave PAW DFT in our DFT code. rev-vdW-DF2 made the structures and vibrations, from starts that learned potentials proposed, and r²SCAN+rVV10, optB88-vdW and RPBE are single points on those structures. optB88-vdW is close kin to rev-vdW-DF2, so their agreement shows little. RPBE has no dispersion, so it binds large fragments too weakly, to the slab and to each other. A star marks what is adsorbed. Energies are electronic, with no zero-point energy unless they say so. PET-MAD ran with D3 dispersion. The slab is Mo64, with its lowest 32 atoms held, in a cell of 1.12 nm² by 22.5 Å, with a dipole correction. Its k-mesh is 2×2 shifted for structures and 3×3 for energies, which are extrapolated from a Gaussian smearing of 0.2 eV. Each energy had a search for lower electronic states. rev-vdW-DF2's also tested for a magnet, and the other methods have spin only where it found one. In a bond or a structure the slab's atoms are marked (s) and the layer's (l), and z is from the slab's highest atom under the layer alone. Atoms count as bonded within 1.22 times the sum of their covalent radii plus 0.1 Å, and hollows of different stacking aren't told apart. Wavenumbers are with the slab held still, so by the reduced mass the stretch of a bond to one of its atoms is too low, by up to about half where that atom is much the lighter. The layer is held still too, so the stretch of a heavy atom's bond to one of its light atoms can be several times too low. The layer's copies are spectators, and whatever the equation names is added to them. Every structure has that same count, which stay whole on the slab but are arranged anew, and its energy is taken against the layer alone, as its own search arranged it, which needn't be the lowest way. What is added can squeeze the spectators into the rest of a small cell, which can cost more than on a wide face at this coverage. Only a metal atom that is added, bare or in a complex, may bond to spectators, and not if one of its ligands is their like. Any other bond to one counts as another species, and so as another step. Whether such a layer would form, or last at a process's temperature, isn't tested here.", "the_layer_alone_in_rev-vdW-DF2": {"copies_by_their_bonds": {"Cl to 3 Mo": 10}}, "known_errors": ["Against 9 binding energies of H, O and small molecules on Ru, Rh and Ir, derived from measurements, the mean absolute error was 0.33 eV (29% of the mean size) in rev-vdW-DF2, 0.49 (43%) in r²SCAN+rVV10, 0.33 (29%) in optB88-vdW and 0.29 (25%) in RPBE. In rev-vdW-DF2, all of them were too strong. RPBE's error is mostly that of NH₃ and two alkanes, which it binds too weakly or not at all. In rev-vdW-DF2, 7 differences between them of over 0.2 eV (0.61 on average) were 25% off, and 100% had the right sign. So rev-vdW-DF2 missed our pass mark (0.2 eV and 25%, with differences under 50% off and 85% right in sign). Trends between faces are barely tested. No measured case had a halogen, a precursor or a large ligand, or was on Mo or a compound.", "That check is of clean faces. Among spectators only two values were checked, water's binding among O on Ru and CO's barrier to burning among O on Rh (with 0.44 of a layer, against the measured 0.5), and the mean absolute error was 0.18 eV (20% of the mean size) in rev-vdW-DF2, 0.33 (37%) in r²SCAN+rVV10, 0.18 (21%) in optB88-vdW and 0.27 (30%) in RPBE. These are too few for a pass.", "A lower arrangement may exist. A fragment that is no step's reactant has seldom had such a start.", "Of 161 random states and tops on covered faces, a search twice as long from another seed found one lower by over 0.1 eV for 29 (18%), by 1.12 eV at most, and only a higher one for 25. It found one for 1 of the 2 that had none.", "In 14 random cases with no spin in the narrower cells, VASP's r²SCAN+rVV10 gave the saddles' heights over their two ends within 0.008 eV of this program's on average (1.0% of their mean size), and 0.04 eV at worst."], "search": "The learned potential PET-MAD relaxed 72 starts, and then 48 changes to the lowest. Another learned potential relaxed the lowest again. DFT relaxed 5 of the proposed structures.", "reaction": "2 H2O(g) + CH4(g) → HCOO* + 3.5 H2(g)", "its_energy_eV": {"covered": {"rev-vdW-DF2": 1.67, "r²SCAN+rVV10": 1.69, "optB88-vdW": 1.56, "RPBE": 3.02, "range": "1.46 eV, 74% of their mean size (0.13 eV without RPBE)", "signs": "agree"}, "clean": {"rev-vdW-DF2": -0.16, "r²SCAN+rVV10": -0.11, "optB88-vdW": -0.26, "RPBE": 0.98}}, "rise_from_the_clean_face_eV": {"rev-vdW-DF2": 1.83, "r²SCAN+rVV10": 1.8, "optB88-vdW": 1.81, "RPBE": 2.04, "range": "0.24 eV, 13% of their mean size (0.03 eV without RPBE)", "signs": "agree"}, "in_rev-vdW-DF2": {"bonded": "O to 3 Mo", "bonded_on_the_clean_face": "O to 2 Mo (×2); C to 2 Mo", "bonds_to_the_slab_Å": {"O4–Mo(s)": [2.15, 2.22, 2.24]}, "own_bonds_Å": {"O1–C2": 1.2, "C2–H3": 1.11, "C2–O4": 1.39}, "bader_charge_e": -0.66, "bader_charges_e": {"O1": -1.1, "C2": 1.5, "H3": 0.09, "O4": -1.15}, "work_function_eV": {"the_layer_alone": 4.63, "with_it": 4.75}, "wavenumbers_cm-1": "81 107 226 252 299 379 696 917 948 1314 1741 2939", "to_the_nearest_spectators_Å": ["C2–Cl(l) 2.97", "C2–Cl(l) 3.01", "O1–Cl(l) 3.10"], "structure_Å": "O1 0.00 0.00 3.42; C2 0.03 0.90 2.63; H3 0.14 1.97 2.86; O4 -0.04 0.70 1.25; Mo(s) -0.28 -1.05 -0.10; Mo(s) -1.26 1.64 -0.25; Mo(s) 1.42 1.69 -0.13; Cl(l) 2.85 0.76 1.73; Cl(l) -2.47 2.38 1.81; Cl(l) -1.82 -1.86 1.74"}, "run_times": ["a search for a fragment's layers with the learned potential PET-MAD (80 atoms): 1,005 s on 16 vCPUs (AMD EPYC).", "anneals by molecular dynamics, and relaxations with a learned potential, and not DFT (74 atoms): 76 s on one shared H100.", "relaxations with a learned potential, and not DFT, 2 runs (74 to 78 atoms): 2 s each on one shared H100.", "rev-vdW-DF2 relaxation of a slab in our DFT code, 10 runs (74 to 78 atoms): 46 to 473 s each on 16 vCPUs (AMD EPYC, Intel Xeon).", "rev-vdW-DF2 single point on a slab in our DFT code, with a search for lower electronic states, 3 runs (74 to 78 atoms): 24 to 520 s each on 16 vCPUs (AMD EPYC).", "a search for a fragment's poses with the learned potential PET-MAD (68 atoms): 319 s on 16 vCPUs (AMD EPYC).", "a search for a fragment's poses among spectators with the learned potential PET-MAD (78 atoms): 538 s on 16 vCPUs (AMD EPYC).", "r²SCAN+rVV10 single point on a slab in our DFT code, with a search for lower electronic states, 2 runs (74 to 78 atoms): 142 to 346 s each on 16 vCPUs (AMD EPYC, Intel Xeon).", "optB88-vdW single point on a slab in our DFT code, with a search for lower electronic states, 2 runs (74 to 78 atoms): 40 to 87 s each on 16 vCPUs (AMD EPYC).", "RPBE single point on a slab in our DFT code, with a search for lower electronic states, 2 runs (74 to 78 atoms): 28 to 52 s each on 16 vCPUs (AMD EPYC).", "rev-vdW-DF2 force constants of an adsorbate by finite differences in our DFT code (78 atoms): 517 s on 16 vCPUs (AMD EPYC)."]}